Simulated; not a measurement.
{"formula": "C8H16Br4S4Sn", "space_group": "Cmcm", "property": "Bader charges", "method": {"name": "r²SCAN+rVV10, with Bader's analysis of the density", "program": "our DFT code", "known_error": "In our tests on over 100 crystals, our DFT code's and VASP's mean charges of an element differed by 0.01 e in the median, and by about 0.3 e at most, in perchlorates, where our DFT code's match a calculation with all the electrons."}, "notes": ["Sites are numbered by element in the order of the structure's list, and are given only where an element's atoms differ by 0.05 e or more.", "A Bader charge is not an oxidation state: in a salt it's usually smaller, and in an alloy it also counts how the atoms share the space.", "Our own script averages the atoms' charges, and gives any maximum of the density on a bond between two like atoms of a non-metal or metalloid to those atoms.", "The values leave out spin–orbit coupling.", "The remaining notes are on the crystal's structure and ground state.", "The gap in r²SCAN+rVV10 is typically 20 to 30% too narrow, by our tests."], "values": {"mean_charges_e": {"Sn": 1.72, "C": -0.09, "H": 0.07, "S": 0.0, "Br": -0.52}, "charges_of_unlike_sites_e": {"H1": 0.04, "H2": 0.06, "H3": 0.1, "H4": 0.08}, "mean_basin_volumes_Å3": {"Sn": 15.4, "C": 8.6, "H": 5.6, "S": 24.5, "Br": 37.1}}, "structure": {"cell": {"a": 10.409, "b": 8.248, "c": 19.644}, "sites": [["Sn", "4c", 0, 0.1783, 0.25], ["C", "16h", 0.134, 0.4029, 0.1046], ["C", "16h", 0.1769, 0.4467, 0.566], ["H", "16h", 0.0982, 0.3798, 0.5425], ["H", "16h", 0.1055, 0.3036, 0.0711], ["H", "16h", 0.2125, 0.3623, 0.1371], ["H", "16h", 0.2248, 0.3642, 0.6009], ["S", "8e", 0.2085, 0, 0], ["S", "8f", 0, 0.4414, 0.162], ["Br", "8f", 0, 0.017, 0.648], ["Br", "8g", 0.2484, 0.1958, 0.25]], "relaxed_in": "r²SCAN+rVV10", "starting_structure": "a measured one from the Crystallography Open Database"}, "ground_state": {"method": "r²SCAN+rVV10", "program": "our DFT code", "energy_above_hull_meV_per_atom": 46, "magnetic_order": "none"}, "run_times": {"this_property": ["Our DFT code, r²SCAN+rVV10 single point with Bader charges (66 atoms, 48 k-points): 27 s on 16 vCPUs (AMD EPYC)."]}}